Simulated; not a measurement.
{"formula": "SrRuSbO6", "space_group": "P312", "property": "relaxed structure and formation energy", "method": {"name": "r²SCAN", "program": "dft", "known_error": "On oxides and halides in our tests, it missed measured formation enthalpies by 0.07 eV per atom and volumes by 1% on average. Its competing phases and elements may have used one too. Put on one zero, their energies agreed within 0.13 meV per atom in nine of ten, but about one magnetic run in fifty ended in another state."}, "notes": ["A learned potential took the relaxation's first steps, and DFT finished it. No distortion of lower symmetry was looked for, except any that an order of spins or orbitals brings, so the crystal may be unstable against one.", "The values with spin–orbit coupling rest on a further run, with no atom moved and the spins started along c. All the others leave it out.", "The hull is built from a list of measured and predicted phases of these elements, in the same method. Most of those were relaxed by a learned potential and then loosely by DFT, which in a few left the potential's cell as it was.", "In our tests the cohesive energies of 22 transition metals missed by 0.4 eV per atom on average, and a compound carries its elements' errors in proportion.", "The formation energy is relative to fcc Sr (ferromagnetic in r²SCAN, unlike the real metal; the moments lower that metal by about 8 meV per Sr atom), hcp Ru, rhombohedral Sb and O₂ molecules.", "Our list of phases has no other structure of this formula, so none was compared.", "Its gap is called direct or indirect in the zone of the magnetic cell, which is twice as large as the crystal's primitive cell and folds its bands.", "The magnetic orders were compared without spin–orbit coupling, which is strong on Ru, and can change which is lowest.", "r²SCAN can choose the wrong magnetic order, or give one to a crystal that really has none."], "caution": "Some of these results are doubtful; see the notes after them.", "structure": {"cell": {"a": 5.244, "c": 5.373}, "sites": [["Sr", "1a", 0, 0, 0], ["Ru", "1d", "1/3", "2/3", 0.5], ["Sb", "1f", "2/3", "1/3", 0.5], ["O", "6l", 0.0053, 0.3781, 0.7024]], "relaxed_in": "r²SCAN", "before_relaxation": {"source": "a calculated one from the Alexandria database", "space_group": "P312", "cell": {"a": 5.315, "c": 5.425}, "sites": [["Sr", "1a", 0, 0, 0], ["Ru", "1d", "1/3", "2/3", 0.5], ["Sb", "1f", "2/3", "1/3", 0.5], ["O", "6l", 0.0053, 0.3782, 0.7039]]}}, "values": {"formation_energy_eV_per_atom": -1.851, "energy_above_hull_meV_per_atom": 22, "cohesive_energy_eV_per_atom": 4.93, "band_gap_eV": 1.31, "gap_is_direct": false, "least_direct_gap_eV": 1.36, "density_g_per_cm3": 5.27, "volume_Å3_per_atom": 14.22, "magnetic_order": "antiferromagnetic", "kind_of_order_is_decided_in_this_method": true, "net_moment_μB_per_formula_unit": 0.0, "formation_energy_with_spin_orbit_eV_per_atom": -1.847, "band_gap_with_spin_orbit_eV": 1.3, "dimensions_of_bonding": 3, "is_polar": false, "nearest_neighbours_Å": {"Ru–O": 1.96, "Sb–O": 1.99, "Sr–O": 2.54}, "neighbours": {"Sr": "6 O at 2.54 Å [SrO₆ octahedron, angles 84 to 96°]", "Ru": "6 O at 1.96 Å [RuO₆ octahedron, angles 81 to 96°]", "Sb": "6 O at 1.99 Å [SbO₆ octahedron, angles 79 to 96°]", "O": "1 Ru at 1.96 Å, 1 Sb at 1.99 Å (Ru–O–Sb 100°) and 1 Sr at 2.54 Å"}, "shortest_distances_of_other_pairs_Å": {"Ru–Sb": 3.03}, "lowest_mixture_of_other_formulas": [{"formula": "SrRu2O6", "space_group": "P-31m", "share_of_atoms": 0.5, "formation_energy_eV_per_atom": -1.666, "structure_is_from": "the Materials Project"}, {"formula": "SrSb2O6", "space_group": "P-31m", "share_of_atoms": 0.5, "formation_energy_eV_per_atom": -2.081, "structure_is_from": "the Materials Project"}], "energy_above_that_mixture_meV_per_atom": 22}, "notes_on_the_results": {"notes": ["Through its 6 O, Sr shares corners with 6 Ru and 6 Sb. Through its 6 O, Ru shares edges with 3 Sb, and corners with 6 Sr. Through its 6 O, Sb shares edges with 3 Ru, and corners with 6 Sr.", "A non-collinear magnetic order, of which none was calculated, is likely to be lower.", "Without a U, the gap in r²SCAN of a compound with moments on an open d shell can be several times too narrow."]}, "run_times": {"relaxation_and_ground_state": ["The learned potential PET-MAD, first guess at the structure, which DFT may not use (9 atoms): 15 s on 4 vCPUs (Intel Xeon).", "r²SCAN single point, 7 runs: from 6 s (9 atoms, 150 k-points, light settings) to 29 s (9 atoms, 384 k-points, spin-polarised) on 4 vCPUs (AMD EPYC), summing to 1.7 min.", "r²SCAN single point, 3 runs (18 atoms, spin-polarised): from 11 s (96 k-points, light settings) to 14 s (144 k-points) on 16 vCPUs (AMD EPYC), summing to 39 s.", "r²SCAN relaxation, 2 runs (spin-polarised): 8 s (9 atoms, 150 k-points, 5 steps) and 10 s (18 atoms, 36 k-points, 4 steps) on 16 vCPUs (AMD EPYC).", "r²SCAN single point with band energies, 3 runs (18 atoms, 144 k-points, spin-polarised): from 21 s (bands at 10 k-points) to 38 s (bands at 109 k-points) on 16 vCPUs (AMD EPYC), summing to 88 s.", "r²SCAN single point with band energies (18 atoms, 24 k-points, bands at 11 k-points, spin-polarised): 27 s on 4 vCPUs (AMD EPYC).", "r²SCAN+SOC single point with band energies (18 atoms, 24 k-points, bands at 11 k-points): 49 s on 16 vCPUs (AMD EPYC).", "Together these used 61 vCPU-minutes."]}}